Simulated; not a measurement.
{"formula": "CaIn2P2", "space_group": "P6_3/mmc", "property": "surface energy and band edges", "of": {"face": "(1 0 -1 1)", "termination": "half a plane of CaIn2, with In at 0.55 Å beneath it as cut"}, "method": {"name": "r²SCAN on a slab, with HSE06 for the band edges that are marked so", "program": "dft", "known_error": "In our tests on ten faces, ionisation energies were on average 0.4 eV off in HSE06 and 0.8 in r²SCAN, and up to 1.1 and 1.7 too low (MgO), and seven faces' affinities 0.3 and 0.4 eV off on average, and up to 0.9 and 1.2; the surface energy is untested."}, "notes": ["The band edges given are the crystal's own.", "The surface stress is rough: in our test on one face of a metal, it went from 0.8 to 1.9 N/m with the mesh and the thickness.", "The cut leaves half of one plane on each side, and a face that ends in a whole plane can have very different values.", "The cut breaks 6.9 Ca–P (2.95 Å) and 5.5 In–P (2.62 Å) bonds per nm², for the two new faces together.", "The slab is bare and stoichiometric. A learned potential (PET-OMat) chose its cut and starting positions, from which r²SCAN relaxed it, with its middle held. A reconstruction may have been missed."], "caution": "Some of these results are doubtful; see the notes after them.", "values": {"surface_energy_J_per_m2": 0.91, "ionisation_energy_eV": 2.94, "electron_affinity_eV": 2.11, "ionisation_energy_hse06_eV": 3.0, "electron_affinity_hse06_eV": 1.88, "work_function_eV": 3.29, "gap_at_face_eV": 0.0, "tensile_surface_stress_averaged_over_directions_N_per_m": -0.1, "outer_atoms_move_out_from_slab_middle_A": {"In": -0.46, "Ca": -0.26}}, "structure": {"cell": {"a": 4.048, "c": 17.479}, "sites": [["Ca", "2a", 0, 0, 0], ["In", "4f", "1/3", "2/3", 0.1701], ["P", "4f", "1/3", "2/3", 0.6027]], "relaxed_in": "r²SCAN", "starting_structure": "a measured one from the Crystallography Open Database", "slab": {"atoms": 100, "thickness_A": 17.2, "surface_cell": {"a": 8.1, "b": 17.94, "gamma": 83.5}}}, "ground_state": {"method": "r²SCAN", "program": "dft", "energy_above_hull_meV_per_atom": 0, "magnetic_order": "none"}, "notes_on_the_results": {"notes": ["The face has states of its own at the Fermi level. Moments or a larger reconstruction could open a gap and lower the energy.", "In the slab's middle the Fermi level lies 0.4 eV under the crystal's gap. In a thick crystal, charge would pass between the face and the inside and bend the bands, so the ionisation energy and the affinity may be too low by about as much.", "HSE06 was run on a mesh that is coarse for a slab with no gap, so its band edges are less sure.", "Another cut of this face, which the learned potential puts about as low or lower, wasn't calculated to the end or failed a check.", "The remaining notes are on the crystal's structure and ground state.", "At its size, the gap in r²SCAN is typically 20 to 40% too narrow, by our tests, and can be under half the real one."]}, "run_times": {"this_property": ["The learned potential PET-OMat, first guess at the structure, which DFT may not use (10 atoms): 13 s on 4 vCPUs (AMD EPYC).", "The learned potential PET-OMat, screening and relaxations of candidate slabs, 3 runs (at most 128 atoms): from 29 s (1 face) to 6.9 min (15 faces) on 16 vCPUs (AMD EPYC), summing to 9.3 min.", "r²SCAN relaxation in a fixed cell, 2 runs (30 atoms, cell with vacuum): 73 s (27 k-points, 4 steps) and 4.0 min (12 k-points, 6 steps) on 4 vCPUs.", "r²SCAN single point (30 atoms, 56 k-points, cell with vacuum): 4 s on one H100 GPU.", "r²SCAN single point, 2 runs: 47 s (10 atoms, 1,064 k-points) and 1.9 min (20 atoms, 532 k-points) on 4 vCPUs.", "r²SCAN relaxation in a fixed cell, 6 runs (cell with vacuum): from 24 s (20 atoms, 24 k-points, 6 steps) to 3.9 min (100 atoms, 15 k-points, 6 steps) on 16 vCPUs (AMD EPYC), summing to 8.8 min.", "r²SCAN single point, 7 runs (cell with vacuum): from 32 s (60 atoms, 6 k-points) to 5.3 min (100 atoms, 28 k-points) on 16 vCPUs (AMD EPYC), summing to 16 min.", "r²SCAN single point, 5 runs: from 22 s (20 atoms, 12 k-points, cell with vacuum) to 42 s (30 atoms, 10 k-points, cell with vacuum) on 4 vCPUs (AMD EPYC), summing to 2.8 min.", "HSE06 single point with band energies (10 atoms, 98 k-points, bands at 3 k-points): 22 s on 16 vCPUs (AMD EPYC).", "r²SCAN single point with band energies (10 atoms, 98 k-points, bands at 1 k-point): 9 s on 4 vCPUs (AMD EPYC).", "r²SCAN single point with band energies (40 atoms, 28 k-points, bands at 26 k-points, cell with vacuum): 66 s on 16 vCPUs (AMD EPYC).", "HSE06 single point, 3 runs (cell with vacuum): from 36 s (20 atoms, 12 k-points) to 10 min (60 atoms, 6 k-points) on 16 vCPUs (AMD EPYC), summing to 12 min.", "Together these used 14 vCPU-hours and 4 s of an H100.", "These runs were for 4 cuts of its faces together."]}}